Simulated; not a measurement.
{"formula": "SrMg2Bi2", "space_group": "P-3m1", "property": "point defect", "of": {"defect": "interstitial H"}, "method": {"name": "r²SCAN+rVV10 supercell at one k-point, searched from several starting structures in PBEsol, corrected for its size, and set against HSE06's band edges", "program": "VASP 6.6.1, with our DFT code for the band edges and the permittivity, and pydefect 0.10.1 for the correction", "known_error": "Hydrogen's levels were 0.07 eV from measured ones on average in eight semiconductors; formation energies were 0.5 eV off for Schottky and Frenkel pairs, nearly all in halides, and a like calculation of neutral oxygen vacancies was 0.8 eV off."}, "notes": ["Charges from +1 to −1 were calculated, in a supercell of 50 atoms whose images lie 11.5 Å apart. There, at one mean-value k-point, away from Γ, VASP relaxed ten defect structures with PBEsol, and then, with r²SCAN+rVV10, the best at each charge that the defect held. A relaxation stops, often at its first step in the second functional, once it is predicted to gain under 4 meV more in the first or 8 meV in the second, and that gain is counted. One that runs out of steps may have up to 50 meV left. The size correction (after Kumagai and Oba) uses a static permittivity of 15.0 to 16.3 by axis.", "H₂ is taken as no richer than at 1000 K and 1 bar, and all else is at 0 K.", "Only its likeliest places were calculated, so a lower one may have been missed. Only the nearest neighbours are listed, so longer bonds may be left out.", "The remaining notes are on the crystal's structure and ground state.", "The ground state's two gaps alone don't show whether spin–orbit coupling has inverted the bands.", "Without spin–orbit coupling, the gap in r²SCAN+rVV10 of a compound of Pb, Bi or Po can be far wider than the real one, as it is in PbTe and Bi₂Te₃.", "With spin–orbit coupling a gap in r²SCAN+rVV10 is usually too narrow, unless the bands are inverted, so it needn't be nearer the real one than the gap without."], "structure": {"cell": {"a": 4.798, "c": 7.936}, "sites": [["Sr", "1a", 0, 0, 0], ["Mg", "2d", "1/3", "2/3", 0.3742], ["Bi", "2d", "1/3", "2/3", 0.7467]], "relaxed_in": "r²SCAN+rVV10", "starting_structure": "a calculated one from the Materials Project"}, "values": {"host_band_gap_eV": 1.13, "stable_charges": [1, -1], "transition_levels": [{"charges": "+1/-1", "above_valence_band_eV": 0.2, "below_conduction_band_eV": 0.93}], "formation_energy_with_fermi_level_at_valence_band_top_eV": {"+1": 1.53, "-1": 1.92}, "formation_energy_with_fermi_level_in_mid_gap_eV": 1.35, "growth_for_these_energies": {"favours_the_defect": "most", "chemical_potentials_from_elements_at_0_K_eV": {"H": -0.71}, "in_equilibrium_with": ["H₂ gas at 1000 K and 1 bar"]}}, "ground_state": {"method": "r²SCAN+rVV10", "program": "our DFT code", "energy_above_hull_meV_per_atom": 0, "magnetic_order": "none"}, "notes_on_the_results": {"notes": ["Aligned by the mean electrostatic potential, HSE06's valence-band top lies 0.15 eV below r²SCAN+rVV10's, and its conduction-band bottom 0.12 eV below r²SCAN+rVV10's, whose gap is 1.10 eV with the supercell's settings. These values leave out spin–orbit coupling, which narrows the ground state's gap by 0.57 eV. Unless it is said below, a deep level stays put while those edges move, so its depth changes by that edge's shift.", "The level (+1/−1) takes more than one electron at once (negative U), and there the charge 0 lies 0.17 eV higher by a hydrogen-like estimate.", "At a charge of +1, it has 1 Bi at 1.90 Å and 1 Mg at 1.96 Å. At a charge of −1, it has 1 Mg at 2.00 Å and 3 Sr at 2.56 Å."]}, "run_times": {"this_property": ["Our DFT code, r²SCAN single point, 2 runs (5 atoms): 4 s (75 k-points) and 8 s (288 k-points) on 4 vCPUs (AMD EPYC).", "Our DFT code, r²SCAN single point with band energies, 2 runs (5 atoms, 75 k-points): 6 s (bands at 19 k-points) and 8 s (bands at 68 k-points) on 4 vCPUs (AMD EPYC).", "Our DFT code, HSE06 single point with band energies (5 atoms, 144 k-points, bands at 1 k-point): 36 s on 16 vCPUs (AMD EPYC).", "Our DFT code, r²SCAN single point with band energies (5 atoms, 144 k-points, bands at 4 k-points): 7 s on 4 vCPUs (AMD EPYC).", "Our DFT code, r²SCAN DFPT Γ-point phonons, permittivity and Born charges with their ground state (5 atoms, 196 k-points, 847-point k-mesh for the density and further k-points of its own for the field's response): 48 s on 16 vCPUs (AMD EPYC).", "pydefect, finite-size charge corrections, 10 runs: 2 to 3 s each on 4 vCPUs (AMD EPYC), summing to 21 s.", "Its runs, timed or not, include those on the perfect crystal, and any on an element, but not those behind its hull of competing phases."]}}